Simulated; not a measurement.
{"formula": "RhPtCuGa", "space_group": "F-43m", "property": "Bader charges", "method": {"name": "r²SCAN, with Bader's analysis of the density", "program": "our DFT code", "known_error": "In our tests on over 100 crystals, our DFT code's and VASP's mean charges of an element differed by 0.01 e in the median, and by about 0.3 e at most, in perchlorates, where our DFT code's match a calculation with all the electrons."}, "notes": ["A Bader charge is not an oxidation state: in a salt it's usually smaller, and in an alloy it also counts how the atoms share the space.", "Our own script averages the atoms' charges, and gives any maximum of the density on a bond between two like atoms of a non-metal or metalloid to those atoms.", "Electrons between the atoms, as in an electride, count as an atom's unless the density has a maximum there.", "The values leave out spin–orbit coupling."], "structure": {"cell": {"a": 5.991}, "sites": [["Rh", "4a", 0, 0, 0], ["Pt", "4b", 0.5, 0.5, 0.5], ["Cu", "4c", 0.25, 0.25, 0.25], ["Ga", "4d", 0.75, 0.75, 0.75]], "relaxed_in": "r²SCAN", "starting_structure": "a calculated one from the Alexandria database"}, "values": {"mean_charges_e": {"Rh": -0.33, "Pt": -0.77, "Cu": 0.31, "Ga": 0.8}, "mean_basin_volumes_Å3": {"Rh": 15.4, "Pt": 17.9, "Cu": 10.1, "Ga": 10.3}}, "ground_state": {"method": "r²SCAN", "program": "our DFT code", "energy_above_hull_meV_per_atom": 0, "magnetic_order": "none"}, "run_times": {"this_property": ["Our DFT code, r²SCAN single point with Bader charges (4 atoms, 16×16×16 k-mesh): 18 s on 4 vCPUs (AMD EPYC)."]}}